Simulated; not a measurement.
{"series": "Ions by the loss of X from Si(OH)X2, in the gas", "what_changes": "the ligand X", "about": "These values are gathered from the members' own records, and the series may have further members that aren't given here. A pair of members is compared in the methods that have both. The methods disagree on it if two put it in opposite orders, each by more than any stated margin, and it's otherwise too close to tell if one is within that margin. Signs are counted likewise. A percentage is null where the mean size is within the margin. Agreement between methods doesn't show that they're right.", "quantities": [{"quantity": "the threshold at 0 K of dissociative attachment, with the electron on what is lost, in eV", "methods_and_checks": ["A threshold is the least energy that an electron has to bring for the parts at rest, with no barrier or resonance calculated, and a negative one means that the step gives out energy. Single points in PySCF, in a triple-zeta basis with diffuse functions (quadruple zeta for CCSD(T)), on ωB97X-D3(BJ) structures, with a shared spin–orbit shift and, unless the value is vertical, zero-point energy. A member may never have been made. Each ion has the lowest form that any start reached. Other isomers weren't searched for, and may lie lower. Thresholds of attachment aren't checked against measurements."], "members": [{"member": "e⁻ + SiH2(OH) → SiH(OH) + H⁻ (X = H)", "ωB97M-V": 1.46, "PBE0-D3(BJ)": 1.86, "r²SCAN-D4": 1.93, "B2GP-PLYP-D3(BJ)": 1.86, "CCSD(T)": 1.62}, {"member": "e⁻ + SiMe2(OH) → SiMe(OH) + CH3⁻ (X = Me)", "ωB97M-V": 2.05, "PBE0-D3(BJ)": 2.44, "r²SCAN-D4": 2.46, "B2GP-PLYP-D3(BJ)": 2.27, "CCSD(T)": 2.12}, {"member": "e⁻ + SiF2(OH) → SiF(OH) + F⁻ (X = F)", "ωB97M-V": 0.97, "PBE0-D3(BJ)": 1.3, "r²SCAN-D4": 1.51, "B2GP-PLYP-D3(BJ)": 1.17, "CCSD(T)": 1.17}, {"member": "e⁻ + SiCl2(OH) → SiCl(OH) + Cl⁻ (X = Cl)", "ωB97M-V": -1.02, "PBE0-D3(BJ)": -0.65, "r²SCAN-D4": -0.54, "B2GP-PLYP-D3(BJ)": -0.81, "CCSD(T)": -0.87}, {"member": "e⁻ + Si(NMe2)2(OH) → Si(NMe2)(OH) + NMe2⁻ (X = NMe2, dimethylamido)", "ωB97M-V": 1.24, "PBE0-D3(BJ)": 1.51, "r²SCAN-D4": 1.5, "B2GP-PLYP-D3(BJ)": 1.42, "CCSD(T)": 1.37}, {"member": "e⁻ + Si(OH)(OMe)2 → Si(OH)(OMe) + OCH3⁻ (X = OMe, methoxo)", "ωB97M-V": 1.15, "PBE0-D3(BJ)": 1.41, "r²SCAN-D4": 1.52, "B2GP-PLYP-D3(BJ)": 1.36, "CCSD(T)": 1.31}, {"member": "e⁻ + Si(OH)(OEt)2 → Si(OH)(OEt) + OEt⁻ (X = OEt, ethoxo)", "ωB97M-V": 1.04, "PBE0-D3(BJ)": 1.3, "r²SCAN-D4": 1.38, "B2GP-PLYP-D3(BJ)": 1.24, "CCSD(T)": 1.18}, {"member": "e⁻ + Si(OH)(OtBu)2 → Si(OH)(OtBu) + OtBu⁻ (X = OtBu, tert-butoxo)", "ωB97M-V": 0.99, "PBE0-D3(BJ)": 1.28, "r²SCAN-D4": 1.33, "B2GP-PLYP-D3(BJ)": 1.18}], "agreement": {"margin": 0.05, "all methods": {"on_each_member's_sign": {"agree": 8, "disagree": 0}, "on_each_pair's_order": {"agree": 22, "disagree": 1, "too_close_to_tell": 5}}, "PBE0-D3(BJ) against ωB97M-V": {"on_each_member's_sign": {"agree": 8, "disagree": 0}, "on_each_pair's_order": {"agree": 25, "disagree": 0, "too_close_to_tell": 3}, "mean_difference": 0.321, "mean_absolute_difference_as_percent_of_the_mean_size": 25.9, "mean_absolute_difference_in_changes_between_members_as_percent_of_their_mean_size": 7.9}, "r²SCAN-D4 against ωB97M-V": {"on_each_member's_sign": {"agree": 8, "disagree": 0}, "on_each_pair's_order": {"agree": 22, "disagree": 1, "too_close_to_tell": 5}, "mean_difference": 0.401, "mean_absolute_difference_as_percent_of_the_mean_size": 32.4, "mean_absolute_difference_in_changes_between_members_as_percent_of_their_mean_size": 12.5}, "B2GP-PLYP-D3(BJ) against ωB97M-V": {"on_each_member's_sign": {"agree": 8, "disagree": 0}, "on_each_pair's_order": {"agree": 26, "disagree": 0, "too_close_to_tell": 2}, "mean_difference": 0.226, "mean_absolute_difference_as_percent_of_the_mean_size": 18.2, "mean_absolute_difference_in_changes_between_members_as_percent_of_their_mean_size": 7.0}, "CCSD(T) against ωB97M-V": {"on_each_member's_sign": {"agree": 7, "disagree": 0}, "on_each_pair's_order": {"agree": 20, "disagree": 0, "too_close_to_tell": 1}, "mean_difference": 0.144, "mean_absolute_difference_as_percent_of_the_mean_size": 11.3, "mean_absolute_difference_in_changes_between_members_as_percent_of_their_mean_size": 4.5}}}, {"quantity": "the threshold at 0 K of dissociative ionisation, in eV", "methods_and_checks": ["A threshold is the least energy that an electron has to bring for the parts at rest, with no barrier or resonance calculated, and a negative one means that the step gives out energy. Single points in PySCF, in a triple-zeta basis with diffuse functions (quadruple zeta for CCSD(T)), on ωB97X-D3(BJ) structures, with a shared spin–orbit shift and, unless the value is vertical, zero-point energy. A member may never have been made. Each ion has the lowest form that any start reached. Other isomers weren't searched for, and may lie lower. The check that follows covers only the members that are marked as within it. On 16 measured thresholds of dissociative ionisation (of halomethanes, three hydrides and three carbonyls), ωB97M-V is off by a mean of 0.25 eV (2.1%), which passes the limit of 3% that was set beforehand, as do its trends."], "members": [{"member": "e⁻ + SiH2(OH) → SiH(OH)⁺ + H + 2 e⁻ (X = H)", "ωB97M-V": 10.93, "PBE0-D3(BJ)": 11.03, "r²SCAN-D4": 11.08, "B2GP-PLYP-D3(BJ)": 10.96, "CCSD(T)": 11.11}, {"member": "e⁻ + SiMe2(OH) → SiMe(OH)⁺ + CH3 + 2 e⁻ (X = Me)", "ωB97M-V": 10.27, "PBE0-D3(BJ)": 10.37, "r²SCAN-D4": 10.24, "B2GP-PLYP-D3(BJ)": 10.28, "CCSD(T)": 10.42}, {"member": "e⁻ + SiF2(OH) → SiF(OH)⁺ + F + 2 e⁻ (X = F)", "ωB97M-V": 14.22, "PBE0-D3(BJ)": 14.26, "r²SCAN-D4": 14.36, "B2GP-PLYP-D3(BJ)": 14.29, "CCSD(T)": 14.42}, {"member": "e⁻ + SiCl2(OH) → SiCl(OH)⁺ + Cl + 2 e⁻ (X = Cl)", "ωB97M-V": 12.01, "PBE0-D3(BJ)": 12.14, "r²SCAN-D4": 12.15, "B2GP-PLYP-D3(BJ)": 12.01, "CCSD(T)": 12.09}, {"member": "e⁻ + Si(NMe2)2(OH) → Si(NMe2)(OH)⁺ + NMe2 + 2 e⁻ (X = NMe2, dimethylamido)", "ωB97M-V": 10.02, "PBE0-D3(BJ)": 10.02, "r²SCAN-D4": 9.89, "B2GP-PLYP-D3(BJ)": 10.03, "CCSD(T)": 10.17}, {"member": "e⁻ + Si(OH)(OEt)2 → Si(OH)(OEt)⁺ + OEt + 2 e⁻ (X = OEt, ethoxo)", "note": "OEt keeps 1 imaginary mode, of up to 64i cm⁻¹, which pushing the atoms that way didn't remove.", "ωB97M-V": 11.28, "PBE0-D3(BJ)": 11.26, "r²SCAN-D4": 11.23, "B2GP-PLYP-D3(BJ)": 11.4, "CCSD(T)": 11.56}, {"member": "e⁻ + Si(OH)(OtBu)2 → Si(OH)(OtBu)⁺ + OtBu + 2 e⁻ (X = OtBu, tert-butoxo)", "ωB97M-V": 11.22, "PBE0-D3(BJ)": 11.18, "r²SCAN-D4": 11.13, "B2GP-PLYP-D3(BJ)": 11.31}], "agreement": {"margin": 0.05, "all methods": {"on_each_member's_sign": {"agree": 7, "disagree": 0}, "on_each_pair's_order": {"agree": 20, "disagree": 0, "too_close_to_tell": 1}}, "PBE0-D3(BJ) against ωB97M-V": {"on_each_member's_sign": {"agree": 7, "disagree": 0}, "on_each_pair's_order": {"agree": 21, "disagree": 0}, "mean_difference": 0.0443, "mean_absolute_difference_as_percent_of_the_mean_size": 0.5, "mean_absolute_difference_in_changes_between_members_as_percent_of_their_mean_size": 5.2}, "r²SCAN-D4 against ωB97M-V": {"on_each_member's_sign": {"agree": 7, "disagree": 0}, "on_each_pair's_order": {"agree": 20, "disagree": 0, "too_close_to_tell": 1}, "mean_difference": 0.0186, "mean_absolute_difference_as_percent_of_the_mean_size": 0.9, "mean_absolute_difference_in_changes_between_members_as_percent_of_their_mean_size": 9.1}, "B2GP-PLYP-D3(BJ) against ωB97M-V": {"on_each_member's_sign": {"agree": 7, "disagree": 0}, "on_each_pair's_order": {"agree": 21, "disagree": 0}, "mean_difference": 0.0471, "mean_absolute_difference_as_percent_of_the_mean_size": 0.4, "mean_absolute_difference_in_changes_between_members_as_percent_of_their_mean_size": 3.5}, "CCSD(T) against ωB97M-V": {"on_each_member's_sign": {"agree": 6, "disagree": 0}, "on_each_pair's_order": {"agree": 15, "disagree": 0}, "mean_difference": 0.173, "mean_absolute_difference_as_percent_of_the_mean_size": 1.5, "mean_absolute_difference_in_changes_between_members_as_percent_of_their_mean_size": 4.4}}}, {"quantity": "the threshold at 0 K of dissociative attachment, with the electron on what remains, in eV", "methods_and_checks": ["A threshold is the least energy that an electron has to bring for the parts at rest, with no barrier or resonance calculated, and a negative one means that the step gives out energy. Single points in PySCF, in a triple-zeta basis with diffuse functions (quadruple zeta for CCSD(T)), on ωB97X-D3(BJ) structures, with a shared spin–orbit shift and, unless the value is vertical, zero-point energy. A member may never have been made. Each ion has the lowest form that any start reached. Other isomers weren't searched for, and may lie lower. Thresholds of attachment aren't checked against measurements."], "members": [{"member": "e⁻ + SiH2(OH) → SiH(OH)⁻ + H (X = H)", "ωB97M-V": 2.0, "PBE0-D3(BJ)": 1.98, "r²SCAN-D4": 2.05, "B2GP-PLYP-D3(BJ)": 2.09, "CCSD(T)": 2.04}, {"member": "e⁻ + SiMe2(OH) → SiMe(OH)⁻ + CH3 (X = Me)", "ωB97M-V": 2.18, "PBE0-D3(BJ)": 2.21, "r²SCAN-D4": 2.09, "B2GP-PLYP-D3(BJ)": 2.22, "CCSD(T)": 2.14}, {"member": "e⁻ + SiF2(OH) → SiF(OH)⁻ + F (X = F)", "ωB97M-V": 4.46, "PBE0-D3(BJ)": 4.44, "r²SCAN-D4": 4.66, "B2GP-PLYP-D3(BJ)": 4.62, "CCSD(T)": 4.6}, {"member": "e⁻ + SiCl2(OH) → SiCl(OH)⁻ + Cl (X = Cl)", "ωB97M-V": 2.24, "PBE0-D3(BJ)": 2.32, "r²SCAN-D4": 2.44, "B2GP-PLYP-D3(BJ)": 2.3, "CCSD(T)": 2.24}], "agreement": {"margin": 0.05, "all methods": {"on_each_member's_sign": {"agree": 4, "disagree": 0}, "on_each_pair's_order": {"agree": 5, "disagree": 0, "too_close_to_tell": 1}}, "PBE0-D3(BJ) against ωB97M-V": {"on_each_member's_sign": {"agree": 4, "disagree": 0}, "on_each_pair's_order": {"agree": 6, "disagree": 0}, "mean_difference": 0.0175, "mean_absolute_difference_as_percent_of_the_mean_size": 1.4, "mean_absolute_difference_in_changes_between_members_as_percent_of_their_mean_size": 4.7}, "r²SCAN-D4 against ωB97M-V": {"on_each_member's_sign": {"agree": 4, "disagree": 0}, "on_each_pair's_order": {"agree": 5, "disagree": 0, "too_close_to_tell": 1}, "mean_difference": 0.09, "mean_absolute_difference_as_percent_of_the_mean_size": 5.0, "mean_absolute_difference_in_changes_between_members_as_percent_of_their_mean_size": 13.7}, "B2GP-PLYP-D3(BJ) against ωB97M-V": {"on_each_member's_sign": {"agree": 4, "disagree": 0}, "on_each_pair's_order": {"agree": 6, "disagree": 0}, "mean_difference": 0.0875, "mean_absolute_difference_as_percent_of_the_mean_size": 3.2, "mean_absolute_difference_in_changes_between_members_as_percent_of_their_mean_size": 5.2}, "CCSD(T) against ωB97M-V": {"on_each_member's_sign": {"agree": 4, "disagree": 0}, "on_each_pair's_order": {"agree": 6, "disagree": 0}, "mean_difference": 0.035, "mean_absolute_difference_as_percent_of_the_mean_size": 2.0, "mean_absolute_difference_in_changes_between_members_as_percent_of_their_mean_size": 7.8}}}]}